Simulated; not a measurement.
{"series": "Al in place of Ir at the interfaces of IrAl (CsCl type)", "what_changes": "the other material or the faces that meet", "about": "These values are gathered from the members' own records, and the series may have further members that aren't given here. A pair of members is compared in the methods that have both. The methods disagree on it if two put it in opposite orders, each by more than any stated margin, and it's otherwise too close to tell if one is within that margin. Signs are counted likewise. A percentage is null where the mean size is within the margin. Agreement between methods doesn't show that they're right.", "quantities": [{"quantity": "segregation energy, in eV: the guest's lowest form at the interface less its lowest in the bulk, so negative where it's bound", "methods_and_checks": ["r²SCAN relaxations, from a learned potential's search, with the other methods as single points on those structures, scaled to their own lattices. They're at 0 K, with one guest in a small periodic cell. A guest is kept to its named sort of site, in the bulk too, though it may prefer another. In our tests on 6 cases at interfaces, twice the area moved the lowest segregation energy by 0.04 eV on average (8% of the mean size, and at most 0.11 eV), and the change in the work of separation by 0.07 eV on average (8% of the mean size, and at most 0.18 eV). Harder searches on other potentials found a form over 0.05 eV lower, in the bulk or at the interface, in none of 20 random cases, and on the faces in 4 of 20. None of those tests had a compound wire or SiO2. Too few measurements could be compared to pass or fail our segregation energies at interfaces. Against the only one, a loosely measured enthalpy at Al's interface with Al₂O₃, r²SCAN bound the guest too weakly, by 57% of the measured size."], "members": [{"member": "coincidence interface of IrAl(110) with Ta-terminated WC-type TaN(0001)", "r²SCAN": -0.6, "PBEsol": -0.58, "RPBE": -0.58}, {"member": "metastable form of the coincidence interface of IrAl(110) with O-terminated α-quartz SiO2(0001)", "note": "The clean interface is only metastable. In r²SCAN, at the interface, the cell without the guest is magnetic, which may be an artefact. The clean interface already has Ir on sites of the crystal's Al (1.3 to 1.4 Å from the plane). Sites here are named by their atoms in the clean cell. So a guest or vacancy in such an atom's place is really on the other sublattice, and its binding includes that antisite's removal, while the other element in its place restores the crystal's order.", "r²SCAN": -5.53, "PBEsol": -5.29, "RPBE": -5.08}, {"member": "coincidence interface of IrAl(110) with O-terminated α-quartz SiO2(0001)", "note": "In r²SCAN, at the interface, the cell without the guest is magnetic, which may be an artefact. The clean interface already has Ir on sites of the crystal's Al (1.3 to 1.4 Å from the plane). Sites here are named by their atoms in the clean cell. So a guest or vacancy in such an atom's place is really on the other sublattice, and its binding includes that antisite's removal, while the other element in its place restores the crystal's order.", "r²SCAN": -5.19, "PBEsol": -4.9, "RPBE": -4.69}], "agreement": {"margin": 0.05, "all methods": {"on_each_member's_sign": {"agree": 3, "disagree": 0}, "on_each_pair's_order": {"agree": 3, "disagree": 0}}, "PBEsol against r²SCAN": {"on_each_member's_sign": {"agree": 3, "disagree": 0}, "on_each_pair's_order": {"agree": 3, "disagree": 0}, "mean_difference": 0.183, "mean_absolute_difference_as_percent_of_the_mean_size": 4.9, "mean_absolute_difference_in_changes_between_members_as_percent_of_their_mean_size": 5.5}, "RPBE against r²SCAN": {"on_each_member's_sign": {"agree": 3, "disagree": 0}, "on_each_pair's_order": {"agree": 3, "disagree": 0}, "mean_difference": 0.323, "mean_absolute_difference_as_percent_of_the_mean_size": 8.6, "mean_absolute_difference_in_changes_between_members_as_percent_of_their_mean_size": 9.7}}}, {"quantity": "change in the ideal work of separation, in eV for each guest, when the interface is parted into two free faces, with the guest on the face of the wire", "methods_and_checks": ["r²SCAN relaxations, from a learned potential's search, with the other methods as single points on those structures, scaled to their own lattices. They're at 0 K, with one guest in a small periodic cell. A guest is kept to its named sort of site, in the bulk too, though it may prefer another. In our tests on 6 cases at interfaces, twice the area moved the lowest segregation energy by 0.04 eV on average (8% of the mean size, and at most 0.11 eV), and the change in the work of separation by 0.07 eV on average (8% of the mean size, and at most 0.18 eV). Harder searches on other potentials found a form over 0.05 eV lower, in the bulk or at the interface, in none of 20 random cases, and on the faces in 4 of 20. None of those tests had a compound wire or SiO2. This sort missed its lab check, of the sign of a guest's effect on adhesion. With the guest in the lowest form that counted on either face, r²SCAN (in some cases r²SCAN+rVV10) had the right sign in 12 of 13 cases where it lowers a measured adhesion, and in 6 of 11 where it raises one (3 of 11 before we found values on oxides' faces unsound, and stopped counting them). With the guest kept on the wire's face those were 9 of 13 and 9 of 11. Most of the measurements are loose, and a bare face can be far more reactive than a real one."], "members": [{"member": "coincidence interface of IrAl(110) with Ta-terminated WC-type TaN(0001)", "note": "In r²SCAN, on the faces, the cell without the guest is magnetic, which may be an artefact. The clean IrAl parts more easily within itself, so this isn't where the joint would break, and its own atoms may also gain by staying on the other face.", "r²SCAN": -1.15, "PBEsol": -1.15, "RPBE": -0.97}, {"member": "metastable form of the coincidence interface of IrAl(110) with O-terminated α-quartz SiO2(0001)", "note": "The clean interface is only metastable. In r²SCAN, at the interface, the cell without the guest is magnetic, which may be an artefact. In r²SCAN, on the faces, the cell without the guest is magnetic, which may be an artefact. The clean IrAl parts more easily within itself, so this isn't where the joint would break, and its own atoms may also gain by staying on the other face. So its faces are metastable, and the value of a guest that disturbs them is unsure by up to about 3.0 eV. The bare oxygen-rich face is far more reactive than a real one, and the lowest way of pairing its oxygens wasn't searched for. The clean interface already has Ir on sites of the crystal's Al (1.3 to 1.4 Å from the plane). Sites here are named by their atoms in the clean cell. So a guest or vacancy in such an atom's place is really on the other sublattice, and its binding includes that antisite's removal, while the other element in its place restores the crystal's order.", "r²SCAN": 0.86, "PBEsol": 0.86, "RPBE": 0.9}, {"member": "coincidence interface of IrAl(110) with O-terminated α-quartz SiO2(0001)", "note": "In r²SCAN, at the interface, the cell without the guest is magnetic, which may be an artefact. The clean IrAl parts more easily within itself, so this isn't where the joint would break, and its own atoms may also gain by staying on the other face. So its faces are metastable, and the value of a guest that disturbs them is unsure by up to about 1.8 eV. The bare oxygen-rich face is far more reactive than a real one, and the lowest way of pairing its oxygens wasn't searched for. The clean interface already has Ir on sites of the crystal's Al (1.3 to 1.4 Å from the plane). Sites here are named by their atoms in the clean cell. So a guest or vacancy in such an atom's place is really on the other sublattice, and its binding includes that antisite's removal, while the other element in its place restores the crystal's order.", "r²SCAN": 0.74, "PBEsol": 0.7, "RPBE": 0.7}], "agreement": {"margin": 0.05, "all methods": {"on_each_member's_sign": {"agree": 3, "disagree": 0}, "on_each_pair's_order": {"agree": 3, "disagree": 0}}, "PBEsol against r²SCAN": {"on_each_member's_sign": {"agree": 3, "disagree": 0}, "on_each_pair's_order": {"agree": 3, "disagree": 0}, "mean_difference": -0.0133, "mean_absolute_difference_as_percent_of_the_mean_size": 1.5, "mean_absolute_difference_in_changes_between_members_as_percent_of_their_mean_size": 2.0}, "RPBE against r²SCAN": {"on_each_member's_sign": {"agree": 3, "disagree": 0}, "on_each_pair's_order": {"agree": 3, "disagree": 0}, "mean_difference": 0.06, "mean_absolute_difference_as_percent_of_the_mean_size": 9.5, "mean_absolute_difference_in_changes_between_members_as_percent_of_their_mean_size": 10.9}}}]}